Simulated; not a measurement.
{"formula": "Ca3CoRhO6", "space_group": "C2/c", "property": "band gap and magnetic moments under pressure", "method": {"name": "r²SCAN+U (U = 2.3 eV on Co), from cells of slightly less and more volume with the shape and atoms relaxed, at 0 K", "program": "dft", "known_error": "In our tests of r²SCAN on nine mostly stiff crystals without moments, the gap's dE/d ln V was on average 1.0 eV from the measured one and its dE/dP 7 meV per GPa, though a soft crystal's error per GPa can be many times that, and those tests say nothing of a magnet's slopes."}, "notes": ["The remaining notes are on the crystal's structure and ground state.", "r²SCAN+U can choose the wrong magnetic order, or give one to a crystal that really has none."], "caution": "Some of these results are doubtful; see the notes after them.", "values": {"gap_slope_with_pressure_meV_per_GPa": -3.8, "gap_slope_with_log_volume_eV": 0.47, "least_direct_gap_slope_with_log_volume_eV": 0.13, "log_moment_slope_with_log_volume": 0.04, "hydrostatic_bulk_modulus_GPa": 126}, "structure": {"cell": {"a": 8.868, "b": 9.148, "c": 6.443, "beta": 92.6}, "sites": [["Ca", "4e", 0, 0.1182, 0.25], ["Ca", "8f", 0.1812, 0.4345, 0.3879], ["Co", "4e", 0, 0.7602, 0.25], ["Rh", "4c", 0.25, 0.25, 0], ["O", "8f", 0.0602, 0.3538, 0.0512], ["O", "8f", 0.1229, 0.0784, 0.9117], ["O", "8f", 0.222, 0.3139, 0.7037]], "relaxed_in": "r²SCAN+U (U = 2.3 eV on Co)", "starting_structure": "a calculated one from the Materials Project"}, "ground_state": {"method": "r²SCAN+U", "program": "dft", "energy_above_hull_meV_per_atom": 20, "band_gap_eV": 0.24, "magnetic_order": "antiferromagnetic"}, "notes_on_the_results": {"notes": ["With 1% less and more volume (steps of 0.01 in ln V), and the shape and atoms relaxed, in the same magnetic order, the pressure changes by +1.29 and −1.23 GPa, which is a bulk modulus of 126 GPa. Each 1% of volume changes a by 0.32%, b by 0.30% and c by 0.38%, and the angles too.", "The r²SCAN+U gap changes by −5 meV when squeezed and by +5 meV when stretched, so dE/d ln V is 0.47 eV and dE/dP is −3.8 meV per GPa.", "The least direct gap changes by −1 meV when squeezed and by +1 meV when stretched, so its dE/d ln V is 0.13 eV and its dE/dP is −1.0 meV per GPa.", "The integral of the spin density's size, which is 0.37 μB per atom, changes by −0.04% when squeezed and by +0.03% when stretched, so d ln m/d ln V is 0.04.", "Its elastic constants didn't settle whether the structure is mechanically stable, and these results are for it with its symmetry kept.", "A slope of under 1 eV in the volume is within the method's error, so even its sign is unsure.", "The remaining notes are on the crystal's structure and ground state.", "The crystal has moments on Rh, which has no U, and in our tests on such compounds so narrow a gap in r²SCAN+U was typically a seventh of HSE06's.", "The ground state leaves out spin–orbit coupling, which is strong on Rh, and can change or remove the moments, and with them the order and any gap."]}, "run_times": {"this_property": ["r²SCAN+U relaxation in a fixed cell, 7 runs (44 atoms, 72 k-points, spin-polarised): from 50 s (1 step) to 2.1 min (6 steps) on 16 vCPUs (AMD EPYC), summing to 11 min.", "r²SCAN+U single point with band energies, 3 runs (44 atoms, 72 k-points, bands at 110 k-points, spin-polarised): 1.9 to 3.1 min each on 16 vCPUs, summing to 7.3 min.", "Together these used 4.9 vCPU-hours."]}}